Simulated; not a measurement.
{"formula": "Mg2CoH5", "space_group": "P4/nmm", "property": "infrared spectrum", "method": {"name": "r²SCAN, from the harmonic vibrations at Γ and the Born charges", "program": "dft", "known_error": "In our tests of r²SCAN on 200 measured infrared and Raman lines of 41 crystals, half of the frequencies were within 1.6% and nine in ten within 7%, soft ones worst, but no intensity was compared with a measurement."}, "notes": ["By symmetry, the optical modes are 4A1g + 3B1g + 2B2g + 7Eg, seen in Raman spectra alone; 5A2u + 6Eu, seen in infrared spectra alone; and A1u + A2g + 2B1u + B2u, seen in neither.", "Only a few kinds of bond are examined in naming a mode's motion, so it may also stretch others.", "The lines are at their harmonic, transverse frequencies. Stability away from Γ wasn't calculated. Intensities are areas, averaged over directions and for a mole of the formula as it's written. A relative one has the largest as 100, and is null where symmetry forbids the line. Brackets give the direction of the field that is absorbed. Only the main shares of the kinetic energy are given."], "caution": "The crystal's structure or ground state is in some doubt; see the notes after the results.", "structure": {"origin_choice": 2, "cell": {"a": 4.415, "c": 6.542}, "sites": [["Mg", "2a", 0.75, 0.25, 0], ["Mg", "2b", 0.75, 0.25, 0.5], ["Co", "2c", 0.25, 0.25, 0.2422], ["H", "2c", 0.25, 0.25, 0.0062], ["H", "8j", 0.0092, 0.0092, 0.2704]], "relaxed_in": "r²SCAN", "starting_structure": "a calculated one from the Materials Project"}, "values": {"infrared_active_lines": 11, "strongest_line_cm-1": 1852, "its_intensity_km_per_mol": 1731, "total_intensity_km_per_mol": 4576, "highest_polar_longitudinal_frequency_cm-1": 1971, "lines": [{"frequency_cm-1": 154, "symmetry": "B1g", "relative_intensity": null, "raman_active": true, "kinetic_energy": "Mg 100%"}, {"frequency_cm-1": 159, "symmetry": "Eu (⊥ c)", "relative_intensity": 0, "raman_active": false, "kinetic_energy": "Mg 99%"}, {"frequency_cm-1": 161, "symmetry": "Eg", "relative_intensity": null, "raman_active": true, "kinetic_energy": "Co 83%", "motion": "shifts CoH₅ groups"}, {"frequency_cm-1": 207, "symmetry": "Eu (⊥ c)", "relative_intensity": 60, "raman_active": false, "kinetic_energy": "Mg 56%, Co 42%"}, {"frequency_cm-1": 207, "symmetry": "A2u (∥ c)", "relative_intensity": 37, "raman_active": false, "kinetic_energy": "Mg 57%, Co 42%"}, {"frequency_cm-1": 225, "symmetry": "B1g", "relative_intensity": null, "raman_active": true, "kinetic_energy": "Mg 99%"}, {"frequency_cm-1": 242, "symmetry": "Eg", "relative_intensity": null, "raman_active": true, "kinetic_energy": "Mg 79%"}, {"frequency_cm-1": 245, "symmetry": "A1g", "relative_intensity": null, "raman_active": true, "kinetic_energy": "Co 96%", "motion": "shifts CoH₅ groups"}, {"frequency_cm-1": 258, "symmetry": "Eg", "relative_intensity": null, "raman_active": true, "kinetic_energy": "Mg 95%"}, {"frequency_cm-1": 354, "symmetry": "A2u (∥ c)", "relative_intensity": 0, "raman_active": false, "kinetic_energy": "Mg 99%"}, {"frequency_cm-1": 368, "symmetry": "A2g", "relative_intensity": null, "raman_active": false, "kinetic_energy": "H 100%", "motion": "turns CoH₅ groups"}, {"frequency_cm-1": 380, "symmetry": "A1u", "relative_intensity": null, "raman_active": false, "kinetic_energy": "H 100%", "motion": "turns CoH₅ groups"}, {"frequency_cm-1": 413, "symmetry": "Eg", "relative_intensity": null, "raman_active": true, "kinetic_energy": "H 79%, Mg 19%", "motion": "turns CoH₅ groups"}, {"frequency_cm-1": 533, "symmetry": "B1u", "relative_intensity": null, "raman_active": false, "kinetic_energy": "H 100%", "motion": "bends CoH₅ groups"}, {"frequency_cm-1": 537, "symmetry": "Eu (⊥ c)", "relative_intensity": 0, "raman_active": false, "kinetic_energy": "H 99%", "motion": "turns CoH₅ groups"}, {"frequency_cm-1": 569, "symmetry": "B2g", "relative_intensity": null, "raman_active": true, "kinetic_energy": "H 100%", "motion": "bends CoH₅ groups"}, {"frequency_cm-1": 762, "symmetry": "A1g", "relative_intensity": null, "raman_active": true, "kinetic_energy": "H 97%", "motion": "bends CoH₅ groups"}, {"frequency_cm-1": 778, "symmetry": "A2u (∥ c)", "relative_intensity": 10, "raman_active": false, "kinetic_energy": "H 96%", "motion": "bends CoH₅ groups"}, {"frequency_cm-1": 867, "symmetry": "Eu (⊥ c)", "relative_intensity": 12, "raman_active": false, "kinetic_energy": "H 99%", "motion": "bends CoH₅ groups"}, {"frequency_cm-1": 888, "symmetry": "Eg", "relative_intensity": null, "raman_active": true, "kinetic_energy": "H 99%", "motion": "bends CoH₅ groups"}, {"frequency_cm-1": 953, "symmetry": "Eu (⊥ c)", "relative_intensity": 2, "raman_active": false, "kinetic_energy": "H 98%", "motion": "bends CoH₅ groups"}, {"frequency_cm-1": 956, "symmetry": "Eg", "relative_intensity": null, "raman_active": true, "kinetic_energy": "H 98%", "motion": "bends CoH₅ groups"}, {"frequency_cm-1": 1097, "symmetry": "B2u", "relative_intensity": null, "raman_active": false, "kinetic_energy": "H 100%", "motion": "bends CoH₅ groups"}, {"frequency_cm-1": 1099, "symmetry": "B1g", "relative_intensity": null, "raman_active": true, "kinetic_energy": "H 99%", "motion": "bends CoH₅ groups"}, {"frequency_cm-1": 1771, "symmetry": "A2u (∥ c)", "relative_intensity": 44, "raman_active": false, "kinetic_energy": "H 99%", "motion": "stretches Co–H"}, {"frequency_cm-1": 1778, "symmetry": "A1g", "relative_intensity": null, "raman_active": true, "kinetic_energy": "H 99%", "motion": "stretches Co–H antisymmetrically"}, {"frequency_cm-1": 1852, "symmetry": "Eu (⊥ c)", "relative_intensity": 100, "raman_active": false, "kinetic_energy": "H 97%", "motion": "stretches Co–H antisymmetrically"}, {"frequency_cm-1": 1853, "symmetry": "Eg", "relative_intensity": null, "raman_active": true, "kinetic_energy": "H 97%", "motion": "stretches Co–H antisymmetrically"}, {"frequency_cm-1": 1947, "symmetry": "B1u", "relative_intensity": null, "raman_active": false, "kinetic_energy": "H 100%", "motion": "stretches Co–H antisymmetrically"}, {"frequency_cm-1": 1949, "symmetry": "B2g", "relative_intensity": null, "raman_active": true, "kinetic_energy": "H 100%", "motion": "stretches Co–H antisymmetrically"}, {"frequency_cm-1": 1961, "symmetry": "A1g", "relative_intensity": null, "raman_active": true, "kinetic_energy": "H 100%", "motion": "stretches Co–H"}, {"frequency_cm-1": 1971, "symmetry": "A2u (∥ c)", "relative_intensity": 0, "raman_active": false, "kinetic_energy": "H 100%", "motion": "stretches Co–H"}]}, "ground_state": {"method": "r²SCAN", "program": "dft", "energy_above_hull_meV_per_atom": 0, "magnetic_order": "none"}, "notes_on_the_results": {"notes": ["The Born charges, as means over directions and each element's atoms, are 1.96 for Mg, −2.85 for Co and −0.22 for H. A line's dipole needn't follow from the mean Born charges, since their principal values run from 1.48 to 2.46 for Mg, from −3.89 to −2.34 for Co and from −0.92 to 0.22 for H.", "The remaining notes are on the crystal's structure and ground state.", "In r²SCAN, a gap as narrow as this crystal's is often half the real one, or less."]}, "run_times": {"this_property": ["r²SCAN DFPT Γ-point phonons, permittivity and Born charges with their ground state (16 atoms, 108 k-points, further k-points of its own for the field's response): 25 s on 16 vCPUs (AMD EPYC)."]}}